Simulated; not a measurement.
{"formula": "DyCuW2O8", "space_group": "P-1", "property": "band gap", "method": {"name": "HSE06, without phonons or spin–orbit coupling, but for the values that name the coupling", "program": "our DFT code", "known_error": "In our tests on 25 oxides of early transition metals to which it gave 2 to 4 eV, HSE06 missed the measured gap, mostly an edge of absorption, by 0.4 eV on average, and was usually too wide."}, "notes": ["HSE06's band edges were sought on its k-mesh, at points where the ground state's bands lie at or near their edges, and where its own levels pointed to a narrower gap. So a place that symmetry doesn't fix is usually taken from those bands, and is only rough.", "Real 4f levels can lie within the gap, and absorb light below it.", "Coordinates of k are in the reciprocal axes of the conventional cell.", "The remaining notes are on the crystal's structure and ground state.", "Dy is calculated as trivalent, with its 4f electrons held in the core, so their moment and levels are left out. Its PAW file is pslibrary's, regenerated with an added f projector that was set by agreement with VASP.", "r²SCAN binds monovalent Cu in oxides too weakly against divalent Cu and the metal, by about 0.1 eV for each Cu atom in our test against measurement. So it makes Cu₂O unstable against CuO and Cu, though the real one is stable.", "The ground state's values with spin–orbit coupling are our DFT code's without it, plus the changes that VASP finds in r²SCAN, since our DFT code can't add it with our PAW files that hold 4f electrons in the core."], "structure": {"cell": {"a": 5, "b": 6.012, "c": 6.029, "alpha": 109.62, "beta": 91.91, "gamma": 113.22}, "sites": [["Dy", "1a", 0, 0, 0], ["Cu", "1f", 0.5, 0, 0.5], ["W", "2i", 0.2436, 0.4797, 0.6715], ["O", "2i", 0.0061, 0.2544, 0.7868], ["O", "2i", 0.0327, 0.6936, 0.6687], ["O", "2i", 0.4563, 0.2954, 0.5238], ["O", "2i", 0.4907, 0.2661, 0.0711]], "relaxed_in": "r²SCAN", "starting_structure": "a calculated one from the Materials Project"}, "values": {"band_gap_eV": 2.37, "gap_type": "indirect", "valence_top_at": "zone-boundary point k = (0.5, −0.5, 0)", "conduction_bottom_at": "near k = (0.14, −0.5, 0.52)", "least_direct_gap_eV": 2.57, "least_direct_gap_at": "zone-boundary point k = (0, 0.5, −0.5)", "band_gap_with_spin_orbit_eV": 2.33, "least_direct_gap_with_spin_orbit_eV": 2.52}, "ground_state": {"method": "r²SCAN", "program": "our DFT code", "energy_above_hull_meV_per_atom": 27, "band_gap_eV": 1.32, "band_gap_with_spin_orbit_eV": 1.28, "magnetic_order_without_4f_moments": "none"}, "notes_on_the_results": {"notes": ["The gap with spin–orbit coupling is HSE06's, less the 0.04 eV that the coupling takes from the gap in VASP's r²SCAN on this structure. That is only an estimate. The least direct gap with it is estimated in the same way. The coupling can't be added in our DFT code, since our PAW files with 4f electrons in the core are only scalar-relativistic."]}, "run_times": {"this_property": ["Our DFT code, HSE06 single point with band energies (12 atoms, 120 k-points, bands at 6 k-points): 5.1 min on 16 vCPUs (AMD EPYC)."]}}